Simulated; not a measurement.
{"formula": "Sr6Fe5O15", "space_group": "P1", "property": "electric field gradients and quadrupole couplings", "method": {"name": "r²SCAN+U (U = 2.5 eV on Fe)", "program": "dft", "known_error": "In our tests on 74 crystals, none a known magnet or with a U, 83 quadrupole couplings lay typically 10% from the measured ones, but small ones can be far off, and in four salts with nearly degenerate d orbitals Fe's Mössbauer splittings were mostly 1.6 to 3 times too large."}, "notes": ["The gradients are for atoms at rest. Vzz is the tensor's principal value of largest size. A coupling is the size of eQVzz/h, for the isotope's tabulated quadrupole moment Q (Stone, IAEA, INDC(NDS)-0833, 2021). A site's number counts its element's sites in the structure's order.", "The gradients are those of the magnetic state, whose order, uneven filling of the orbitals or slight distortion can give a site a gradient or an asymmetry that the structure's symmetry forbids. Where it makes a site's atoms differ, the largest is given. An NQR line leaves out the hyperfine field of that order, which would split it.", "The remaining notes are on the crystal's structure and ground state.", "In our tests on oxides, the gap in r²SCAN with a U missed measured ones by 0.5 eV on average, and was about as often too wide as too narrow.", "r²SCAN+U can choose the wrong magnetic order, or give one to a crystal that really has none.", "With a U, an order of the d orbitals can distort a crystal far more than it really does."], "caution": "Some of these results are doubtful; see the notes after them.", "structure": {"cell": {"a": 7.008, "b": 7.026, "c": 7.058, "alpha": 87.22, "beta": 86.62, "gamma": 87.08}, "sites": [["Sr", "1a", 0, 0, 0], ["Sr", "1a", 0.1242, 0.5338, 0.8096], ["Sr", "1a", 0.2847, 0.3547, 0.3556], ["Sr", "1a", 0.4597, 0.8497, 0.1742], ["Sr", "1a", 0.6401, 0.7094, 0.6351], ["Sr", "1a", 0.8247, 0.1796, 0.4984], ["Fe", "1a", 0.0437, 0.7521, 0.4067], ["Fe", "1a", 0.2386, 0.9519, 0.5923], ["Fe", "1a", 0.4385, 0.1537, 0.7956], ["Fe", "1a", 0.6428, 0.361, 0.9936], ["Fe", "1a", 0.8445, 0.5603, 0.1982], ["O", "1a", 0.1006, 0.6398, 0.1453], ["O", "1a", 0.1438, 0.0167, 0.3359], ["O", "1a", 0.183, 0.203, 0.7189], ["O", "1a", 0.3071, 0.6959, 0.4956], ["O", "1a", 0.3599, 0.8974, 0.8477], ["O", "1a", 0.3915, 0.2174, 0.0446], ["O", "1a", 0.4941, 0.0746, 0.5397], ["O", "1a", 0.4961, 0.4011, 0.7439], ["O", "1a", 0.5924, 0.4904, 0.2489], ["O", "1a", 0.6911, 0.1109, 0.8583], ["O", "1a", 0.7659, 0.6006, 0.9295], ["O", "1a", 0.789, 0.8125, 0.2848], ["O", "1a", 0.8932, 0.3068, 0.1333], ["O", "1a", 0.9439, 0.5016, 0.4873], ["O", "1a", 0.9796, 0.8632, 0.6603]], "relaxed_in": "r²SCAN+U (U = 2.5 eV on Fe)", "starting_structure": "a guess, made by putting other elements into another crystal's structure, and relaxing or resizing it with learned potentials"}, "values": {"sites": {"Sr1": {"Vzz_1e21_V_per_m2": 4.36, "asymmetry": 0.9, "isotope": "87Sr", "quadrupole_coupling_size_MHz": 32.1, "highest_NQR_line_MHz": 4.99}, "Sr2": {"Vzz_1e21_V_per_m2": -6.63, "asymmetry": 0.73, "isotope": "87Sr", "quadrupole_coupling_size_MHz": 48.9, "highest_NQR_line_MHz": 7.79}, "Sr3": {"Vzz_1e21_V_per_m2": 4.64, "asymmetry": 0.42, "isotope": "87Sr", "quadrupole_coupling_size_MHz": 34.2, "highest_NQR_line_MHz": 5.63}, "Sr4": {"Vzz_1e21_V_per_m2": -8.59, "asymmetry": 0.81, "isotope": "87Sr", "quadrupole_coupling_size_MHz": 63.4, "highest_NQR_line_MHz": 9.97}, "Sr5": {"Vzz_1e21_V_per_m2": 5.74, "asymmetry": 0.97, "isotope": "87Sr", "quadrupole_coupling_size_MHz": 42.4, "highest_NQR_line_MHz": 6.49}, "Sr6": {"Vzz_1e21_V_per_m2": -8.26, "asymmetry": 0.59, "isotope": "87Sr", "quadrupole_coupling_size_MHz": 60.9, "highest_NQR_line_MHz": 9.86}, "Fe1": {"Vzz_1e21_V_per_m2": -2.66, "asymmetry": 0.77}, "Fe2": {"Vzz_1e21_V_per_m2": -2.63, "asymmetry": 0.54}, "Fe3": {"Vzz_1e21_V_per_m2": -0.85, "asymmetry": 0.7}, "Fe4": {"Vzz_1e21_V_per_m2": -7.01, "asymmetry": 0.4}, "Fe5": {"Vzz_1e21_V_per_m2": -2.23, "asymmetry": 0.81}, "O1": {"Vzz_1e21_V_per_m2": 6.87, "asymmetry": 0.54, "Vzz_axis": "towards a neighbouring Fe", "isotope": "17O", "quadrupole_coupling_size_MHz": 4.25, "highest_NQR_line_MHz": 1.21}, "O2": {"Vzz_1e21_V_per_m2": -2.41, "asymmetry": 0.26, "Vzz_axis": "at 87° to its shortest bond (to Fe)", "isotope": "17O", "quadrupole_coupling_size_MHz": 1.49, "highest_NQR_line_MHz": 0.441}, "O3": {"Vzz_1e21_V_per_m2": 8.96, "asymmetry": 0.45, "Vzz_axis": "towards a neighbouring Fe", "isotope": "17O", "quadrupole_coupling_size_MHz": 5.55, "highest_NQR_line_MHz": 1.6}, "O4": {"Vzz_1e21_V_per_m2": -2.43, "asymmetry": 0.09, "Vzz_axis": "at 89° to its shortest bond (to Fe)", "isotope": "17O", "quadrupole_coupling_size_MHz": 1.5, "highest_NQR_line_MHz": 0.45}, "O5": {"Vzz_1e21_V_per_m2": 8.28, "asymmetry": 0.45, "Vzz_axis": "towards a neighbouring Fe", "isotope": "17O", "quadrupole_coupling_size_MHz": 5.13, "highest_NQR_line_MHz": 1.48}, "O6": {"Vzz_1e21_V_per_m2": 9.8, "asymmetry": 0.43, "Vzz_axis": "towards a neighbouring Fe", "isotope": "17O", "quadrupole_coupling_size_MHz": 6.06, "highest_NQR_line_MHz": 1.76}, "O7": {"Vzz_1e21_V_per_m2": 8.74, "asymmetry": 0.43, "Vzz_axis": "towards a neighbouring Fe", "isotope": "17O", "quadrupole_coupling_size_MHz": 5.41, "highest_NQR_line_MHz": 1.57}, "O8": {"Vzz_1e21_V_per_m2": 9.73, "asymmetry": 0.45, "Vzz_axis": "towards a neighbouring Fe", "isotope": "17O", "quadrupole_coupling_size_MHz": 6.02, "highest_NQR_line_MHz": 1.74}, "O9": {"Vzz_1e21_V_per_m2": 7.04, "asymmetry": 0.72, "Vzz_axis": "towards a neighbouring Fe", "isotope": "17O", "quadrupole_coupling_size_MHz": 4.36, "highest_NQR_line_MHz": 1.21}, "O10": {"Vzz_1e21_V_per_m2": 9.43, "asymmetry": 0.46, "Vzz_axis": "towards a neighbouring Fe", "isotope": "17O", "quadrupole_coupling_size_MHz": 5.84, "highest_NQR_line_MHz": 1.69}, "O11": {"Vzz_1e21_V_per_m2": -2.92, "asymmetry": 0.78, "Vzz_axis": "at 89° to its shortest bond (to Fe)", "isotope": "17O", "quadrupole_coupling_size_MHz": 1.81, "highest_NQR_line_MHz": 0.496}, "O12": {"Vzz_1e21_V_per_m2": 6.95, "asymmetry": 0.61, "Vzz_axis": "towards a neighbouring Fe", "isotope": "17O", "quadrupole_coupling_size_MHz": 4.3, "highest_NQR_line_MHz": 1.21}, "O13": {"Vzz_1e21_V_per_m2": 6.65, "asymmetry": 0.74, "Vzz_axis": "towards a neighbouring Fe", "isotope": "17O", "quadrupole_coupling_size_MHz": 4.12, "highest_NQR_line_MHz": 1.14}, "O14": {"Vzz_1e21_V_per_m2": -2.49, "asymmetry": 0.87, "Vzz_axis": "at 85° to its shortest bond (to Fe)", "isotope": "17O", "quadrupole_coupling_size_MHz": 1.54, "highest_NQR_line_MHz": 0.416}, "O15": {"Vzz_1e21_V_per_m2": -2.73, "asymmetry": 0.12, "Vzz_axis": "at 79° to its shortest bond (to Fe)", "isotope": "17O", "quadrupole_coupling_size_MHz": 1.69, "highest_NQR_line_MHz": 0.505}}}, "ground_state": {"method": "r²SCAN+U", "program": "dft", "energy_above_hull_meV_per_atom": 94, "magnetic_order": "ferrimagnetic", "kind_of_order_is_decided_in_this_method": false}, "notes_on_the_results": {"notes": ["By Löwdin's projections, O10's p orbital along the axis of Vzz holds 1.49 electrons, and the two across it 1.74 each on average; O6's p orbital along the axis of Vzz holds 1.48 electrons, and the two across it 1.74 each on average; O8's p orbital along the axis of Vzz holds 1.47 electrons, and the two across it 1.74 each on average. These counts move charge from anions to cations, so they compare only between sites with like neighbours, and to about 0.03 electron. In our tests such counts followed large changes of a gradient, but not always those of about 10%.", "Where the asymmetry is near 1, Vzz's sign and axis say little.", "The remaining notes are on the crystal's structure and ground state.", "The crystal's relaxation began in space group R32 with 26 atoms in the primitive cell, and didn't keep that symmetry.", "The magnetic order is undecided, since the states that were compared may fill their orbitals differently.", "Against the structure on which the magnetic orders were first compared, the lowest one's relaxation shifts atoms by up to 0.22 Å.", "The electrons with a U may settle in several states, and this is the lowest that a search found in this cell."]}, "run_times": {"this_property": ["r²SCAN+U single point with electric field gradients (26 atoms, 128 k-points, spin-polarised): 2.4 min on 16 vCPUs (AMD EPYC).", "r²SCAN+U single point (26 atoms, 128 k-points, spin-polarised): 2.7 min on 16 vCPUs (AMD EPYC).", "Together these used 82 vCPU-minutes."]}}